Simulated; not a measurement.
{"formula": "C19H10O3", "space_group": "P-1", "property": "band gap", "method": {"name": "HSE06, without phonons or spin–orbit coupling, but for the values that name the coupling", "program": "dft", "known_error": ""}, "notes": ["Coordinates of k are in the reciprocal axes of the conventional cell."], "structure": {"cell": {"a": 6.684, "b": 8.496, "c": 11.21, "alpha": 106.51, "beta": 91.68, "gamma": 100.21}, "sites": [["C", "2i", 0.1039, 0.4626, 0.3333], ["C", "2i", 0.1248, 0.5067, 0.2266], ["C", "2i", 0.1753, 0.6855, 0.2639], ["C", "2i", 0.1842, 0.7352, 0.3932], ["C", "2i", 0.1964, 0.7689, 0.0683], ["C", "2i", 0.2088, 0.8084, 0.1994], ["C", "2i", 0.2289, 0.8928, 0.0102], ["C", "2i", 0.2287, 0.9031, 0.4693], ["C", "2i", 0.2415, 0.9536, 0.6055], ["C", "2i", 0.2549, 0.9798, 0.2718], ["C", "2i", 0.2622, 0.0221, 0.4047], ["C", "2i", 0.2793, 0.0616, 0.0824], ["C", "2i", 0.2847, 0.1347, 0.6637], ["C", "2i", 0.293, 0.1043, 0.2104], ["C", "2i", 0.2973, 0.2014, 0.7935], ["C", "2i", 0.3125, 0.245, 0.5911], ["C", "2i", 0.3357, 0.3721, 0.8484], ["C", "2i", 0.3497, 0.4178, 0.645], ["C", "2i", 0.3608, 0.48, 0.7737], ["H", "2i", 0.0544, 0.345, 0.3522], ["H", "2i", 0.1036, 0.421, 0.1334], ["H", "2i", 0.1607, 0.6382, 0.0135], ["H", "2i", 0.2173, 0.8609, 0.9089], ["H", "2i", 0.2749, 0.1132, 0.8473], ["H", "2i", 0.309, 0.1594, 0.0372], ["H", "2i", 0.3334, 0.2342, 0.2655], ["H", "2i", 0.3448, 0.4228, 0.9493], ["H", "2i", 0.3646, 0.5003, 0.5863], ["H", "2i", 0.3868, 0.6144, 0.8162], ["O", "2i", 0.1409, 0.6002, 0.4362], ["O", "2i", 0.2185, 0.8533, 0.667], ["O", "2i", 0.3034, 0.1888, 0.4643]], "relaxed_in": "r²SCAN+rVV10", "starting_structure": "a measured one from the Crystallography Open Database"}, "values": {"band_gap_eV": 2.55, "gap_type": "indirect", "valence_top_at": "zone-boundary point k = (0, 0.5, −0.5)", "conduction_bottom_at": "zone-boundary point k = (0, 0.5, 0)", "least_direct_gap_eV": 2.58, "least_direct_gap_at": "zone-boundary point k = (0, 0.5, −0.5)", "band_gap_with_spin_orbit_eV": 2.55}, "ground_state": {"method": "r²SCAN+rVV10", "program": "dft", "energy_above_hull_meV_per_atom": 233, "band_gap_eV": 1.95, "magnetic_order": "none"}, "notes_on_the_results": {"notes": ["At their nearest, the two edges' k-points lie 0.29 Å⁻¹ apart.", "Spin–orbit coupling doesn't change the gap in r²SCAN on this structure, and so is taken not to change HSE06's.", "The remaining notes are on the crystal's structure and ground state.", "Its volume ends 6% smaller than in the measured structure from which it began. The calculation leaves out thermal and zero-point expansion."]}, "run_times": {"this_property": ["HSE06 single point with band energies (64 atoms, 18 k-points, bands at 6 k-points): 55 s on 32 vCPUs (Intel Xeon).", "r²SCAN single point, 2 runs (64 atoms): 9 s (18 k-points) and 14 s (72 k-points) on 16 vCPUs (AMD EPYC).", "r²SCAN single point with band energies, 3 runs (64 atoms, 18 k-points): from 14 s (bands at 53 k-points) to 60 s (bands at 110 k-points) on 16 vCPUs, summing to 90 s.", "r²SCAN+SOC single point with band energies (64 atoms, 18 k-points, with a search for the band edges over many further k-points): 25 s on 16 vCPUs (AMD EPYC).", "Together these used 66 vCPU-minutes.", "Of these, the runs added for a study of the band edges with spin–orbit coupling (methods run: r²SCAN, r²SCAN+SOC) used 37 vCPU-minutes.", "A calculation may also rest on runs that weren't added for it."]}}